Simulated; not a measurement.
{"material": "Pmmn Cu₃Al(100) on Fm-3m VH₂(111)", "family": "joints between two conductors", "design": {"substrate": "VH2", "film": "Cu3Al", "fit": 1}, "method": "One abrupt interface between two stoichiometric slabs in vacuum, at 0 K, with the film strained to the substrate. Indices are on the axes of each space group's standard setting. Each crystal was relaxed beforehand in r²SCAN+rVV10 in VASP. The learned potential PET-MAD ranked its faces and endings, and with D3 chose the arrangement, and but for magnetic metals and some other magnets set the film's thinning and inner displacements and each slab's far face, which DFT holds as they are. r²SCAN+rVV10 in our DFT code (PAW, 480 eV, dipole correction) relaxed up to 6 Å on each side of the interface, and the same atoms of each slab alone, for up to three pairs of endings. The values are those of the pair with the highest work of separation less the cost of its two cuts, which is the potential's less what the bare slabs gain in DFT.", "check_against_measurements": {"summary": "The works were compared with published values for 30 pairs. The 6 pairs of solid elements, whose values rest on estimated surface energies, were 0.27 J/m² off (root mean square), but the 24 of a metal on a carbide, nitride or boride, mostly measured as liquid drops and then raised by 28% (the median by which the solid metals' calculated surface energies exceed their liquids' measured surface tensions), were 1.3 J/m² too high on average, and their differences hardly beat predicting none (1.15 against 1.26 J/m²). The work functions of 41 faces, nearly all of elements, were 0.31 eV off, and 0.11 eV too low on average. Works between other compounds, and the distance, are unchecked. About a fifth of the library was added after this comparison: most of its magnets, ordered alloys and semimetals, every crystal of over 24 atoms, and those with Pr, Nd or a noble gas.", "properties": {"work of separation": {"bar": "missed, with an error in a change of 1.18 J/m², against a bar of 0.45 and 1.44 for predicting no change", "least_change_taken_as_resolved": "1.45 J/m²"}, "contact potential": {"bar": "missed, with an error in a change of 0.41 eV, against a bar of 0.30 and 0.82 for predicting no change", "least_change_taken_as_resolved": "0.45 eV"}}}, "warnings": ["VH₂ is taken to have no magnetic order, and so has no spin here, whether or not r²SCAN would give it a moment.", "Nothing tests how far the two crystals would react in time, or whether this interface could be grown. Other faces, endings or oxygen contents can give very different values."], "substrate": {"formula": "VH2", "space_group": "Fm-3m", "lattice_lengths_A": [4.182, 4.182, 4.182], "face": "(111)", "cells_in_the_ending": 1, "outer_planes_before_relaxing": "H, V at 0.6 Å, H at 1.2 Å, H at 2.4 Å", "on_the_relaxed_bare_face": "each element's outermost atom lies at a depth of 0.0 Å for H and 0.8 Å for V", "bare_work_function_eV": 4.55}, "film": {"formula": "Cu3Al", "space_group": "Pmmn", "lattice_lengths_A": [4.175, 5.096, 4.498], "face": "(100)", "cells_in_the_ending": 1, "outer_planes_before_relaxing": "Cu₃Al, Cu₃Al at 2.1 Å", "on_the_relaxed_bare_face": "each element's outermost atom lies at a depth of 0.0 Å for Al and 0.1 Å for Cu", "note": "The lattice lengths are the unstrained crystal's, and the bare levels the strained film's.", "bare_work_function_eV": 4.92}, "fit": "2 cells of Cu₃Al(100) on 6 of VH₂(111), with [010] along [1-21], in 45.4 Å² and 120 atoms; the film is strained by +0.5% and −1.4% in the plane and +0.4% along its normal", "values": {"work_of_separation_J_per_m2": 2.22, "shortest_distance_across_A": 1.83, "contact_potential_eV": 0.37}, "standard_errors": {}, "definitions": {"work_of_separation_J_per_m2": "The energy to part the interface into two relaxed slabs, with the film still strained.", "shortest_distance_across_A": "The shortest distance between an atom of the substrate and one of the film.", "contact_potential_eV": "The film's work function less the substrate's, on the bare faces that join."}, "search": ["the learned potential PET-MAD, with D3's dispersion, relaxed 32 placings, and has a work of separation of 2.69 J/m² for this one", "VH₂ ends, before relaxing and in one cell of its face, in H, V at 0.6 Å, H at 1.2 Å, H at 2.4 Å", "Cu₃Al ends, before relaxing and in one cell of its face, in Cu₃Al, Cu₃Al at 2.1 Å"], "other_endings": [], "bonding": "shortest distance across 1.83 Å (Cu–H, the film's atom first); contacts within 1.17 times their covalent radii and 0.7 Å of both atoms' shortest: Cu–H 8.8 per nm² at 1.83–1.85 Å, Al–V 4.4 per nm² at 2.63–2.64 Å, Cu–V 13.2 per nm² at 2.81–2.86 Å", "structure": {"cell_A": [[0.0, 5.122, 0.0], [-8.871, 0.0, 0.0], [0.0, 0.0, 34.56]], "symbols": "H V H H V H H V H H V H H V H H V H H V H H V H H V H H V H H V H H V H H V H H V H H V H H V H H V H H V H H V H H V H H V H H V H H V H H V H Cu Cu Cu Al Cu Cu Cu Al Cu Cu Cu Al Cu Cu Cu Al Cu Cu Cu Al Cu Cu Cu Al Cu Cu Cu Al Cu Cu Cu Al Cu Cu Cu Al Cu Cu Cu Al Cu Cu Cu Al Cu Cu Cu Al", "substrate_atoms": 72, "positions_from_the_learned_potential_A": [[-5.91, 1.7, 6.91], [-5.91, 5.11, 7.67], [-4.44, 0.84, 8.2], [-5.92, 5.12, 9.41], [-4.44, 0.85, 10.02], [-5.92, 1.7, 10.61], [-4.44, 0.85, 11.82], [-5.91, 1.71, 12.43], [-5.91, 5.12, 13.01], [-5.91, 1.7, 14.21], [-5.92, 0.03, 14.82], [-4.4, 0.82, 15.48], [-7.39, 4.26, 6.91], [-7.39, 2.55, 7.67], [-5.92, 3.41, 8.2], [-7.39, 2.56, 9.41], [-5.92, 3.41, 10.02], [-7.39, 4.27, 10.61], [-5.91, 3.41, 11.82], [-7.39, 4.27, 12.43], [-7.4, 2.56, 13.0], [-7.39, 4.27, 14.22], [-7.36, 2.54, 14.84], [-5.91, 3.45, 15.48], [-2.96, 1.7, 6.91], [-2.96, 5.11, 7.67], [-1.48, 0.84, 8.2], [-2.96, 5.12, 9.41], [-1.48, 0.85, 10.02], [-2.96, 1.7, 10.61], [-1.48, 0.85, 11.82], [-2.96, 1.71, 12.43], [-2.96, 5.12, 13.01], [-2.96, 1.7, 14.22], [-2.93, 5.11, 14.82], [-1.47, 0.9, 15.48], [-4.44, 4.26, 6.91], [-4.43, 2.55, 7.67], [-2.96, 3.41, 8.2], [-4.44, 2.56, 9.41], [-2.96, 3.41, 10.02], [-4.44, 4.27, 10.61], [-2.96, 3.41, 11.82], [-4.44, 4.27, 12.43], [-4.43, 2.57, 13.0], [-4.44, 4.27, 14.22], [-4.46, 2.53, 14.83], [-3.0, 3.39, 15.4], [-8.87, 1.7, 6.91], [-8.87, 5.11, 7.67], [-7.39, 0.84, 8.2], [-0.0, 5.12, 9.41], [-7.39, 0.85, 10.02], [-0.0, 1.7, 10.61], [-7.39, 0.85, 11.82], [-8.87, 1.71, 12.43], [-8.87, 0.0, 13.0], [-8.87, 1.7, 14.22], [-0.03, 5.11, 14.81], [-7.43, 0.82, 15.48], [-1.48, 4.26, 6.91], [-1.48, 2.55, 7.67], [-0.0, 3.41, 8.2], [-1.48, 2.56, 9.41], [-0.0, 3.41, 10.02], [-1.48, 4.27, 10.61], [-8.87, 3.41, 11.82], [-1.48, 4.27, 12.42], [-1.48, 2.55, 13.0], [-1.48, 4.27, 14.2], [-1.48, 2.59, 14.8], [-8.83, 3.39, 15.39], [-6.65, 2.97, 27.56], [-4.43, 1.69, 27.56], [-4.43, 4.25, 27.57], [-6.65, 0.41, 27.65], [-3.7, 0.41, 25.48], [-5.92, 1.68, 25.48], [-5.92, 4.26, 25.48], [-3.71, 2.98, 25.49], [-6.65, 2.97, 23.41], [-4.44, 1.7, 23.41], [-4.44, 4.25, 23.41], [-6.65, 0.41, 23.41], [-3.71, 0.41, 21.33], [-5.92, 1.69, 21.33], [-5.92, 4.25, 21.34], [-3.7, 2.98, 21.33], [-6.67, 2.96, 19.26], [-4.45, 1.72, 19.25], [-4.45, 4.26, 19.27], [-6.61, 0.41, 19.24], [-3.8, 0.46, 17.18], [-5.92, 1.68, 17.09], [-5.92, 4.14, 17.19], [-3.61, 3.04, 17.23], [-2.21, 2.97, 27.56], [-8.86, 1.69, 27.56], [-8.86, 4.25, 27.57], [-2.21, 0.41, 27.65], [-8.13, 0.41, 25.48], [-1.49, 1.68, 25.48], [-1.48, 4.26, 25.48], [-8.14, 2.98, 25.49], [-2.22, 2.97, 23.41], [-0.0, 1.7, 23.41], [-0.0, 4.25, 23.41], [-2.21, 0.41, 23.41], [-8.13, 0.41, 21.33], [-1.48, 1.69, 21.33], [-1.48, 4.26, 21.33], [-8.15, 2.98, 21.33], [-2.18, 2.96, 19.25], [-0.0, 1.68, 19.26], [-0.01, 4.29, 19.25], [-2.25, 0.39, 19.24], [-8.05, 0.46, 17.18], [-1.48, 1.6, 17.18], [-1.48, 4.28, 17.09], [-8.24, 3.02, 17.23]], "relaxed_positions_A": [[-5.91, 1.7, 6.91], [-5.91, 5.11, 7.67], [-4.44, 0.84, 8.2], [-5.92, 5.12, 9.41], [-4.44, 0.85, 10.02], [-5.92, 1.7, 10.61], [-4.44, 0.85, 11.83], [-5.92, 1.7, 12.43], [-5.92, 5.11, 13.02], [-5.92, 1.69, 14.21], [-5.92, 0.04, 14.82], [-4.4, 0.81, 15.51], [-7.39, 4.26, 6.91], [-7.39, 2.55, 7.67], [-5.92, 3.41, 8.2], [-7.39, 2.56, 9.41], [-5.92, 3.41, 10.02], [-7.39, 4.27, 10.61], [-5.92, 3.41, 11.83], [-7.39, 4.26, 12.42], [-7.41, 2.56, 13.02], [-7.39, 4.25, 14.23], [-7.35, 2.51, 14.84], [-5.91, 3.46, 15.49], [-2.96, 1.7, 6.91], [-2.96, 5.11, 7.67], [-1.48, 0.84, 8.2], [-2.96, 5.12, 9.41], [-1.48, 0.85, 10.02], [-2.96, 1.7, 10.61], [-1.48, 0.84, 11.83], [-2.96, 1.7, 12.42], [-2.97, 5.11, 13.02], [-2.96, 1.69, 14.23], [-2.92, 5.09, 14.82], [-1.48, 0.9, 15.5], [-4.44, 4.26, 6.91], [-4.43, 2.55, 7.67], [-2.96, 3.41, 8.2], [-4.44, 2.56, 9.41], [-2.96, 3.41, 10.02], [-4.44, 4.27, 10.61], [-2.96, 3.41, 11.83], [-4.44, 4.26, 12.42], [-4.43, 2.56, 13.01], [-4.44, 4.26, 14.23], [-4.48, 2.51, 14.82], [-3.02, 3.36, 15.4], [-8.87, 1.7, 6.91], [-8.87, 5.11, 7.67], [-7.39, 0.84, 8.2], [-0.0, 5.12, 9.41], [-7.39, 0.85, 10.02], [-0.0, 1.7, 10.61], [-7.39, 0.85, 11.83], [-8.88, 1.7, 12.42], [-8.87, -0.01, 13.01], [-8.87, 1.69, 14.23], [-0.05, 5.09, 14.81], [-7.45, 0.81, 15.51], [-1.48, 4.26, 6.91], [-1.48, 2.55, 7.67], [-0.0, 3.41, 8.2], [-1.48, 2.56, 9.41], [-0.0, 3.41, 10.02], [-1.48, 4.27, 10.61], [-8.87, 3.41, 11.83], [-1.48, 4.26, 12.42], [-1.48, 2.55, 13.01], [-1.49, 4.26, 14.2], [-1.48, 2.6, 14.81], [-8.82, 3.37, 15.4], [-6.64, 2.98, 27.61], [-4.42, 1.7, 27.62], [-4.42, 4.26, 27.62], [-6.64, 0.42, 27.71], [-3.69, 0.42, 25.53], [-5.91, 1.69, 25.54], [-5.91, 4.27, 25.54], [-3.7, 2.98, 25.54], [-6.64, 2.98, 23.46], [-4.43, 1.7, 23.46], [-4.43, 4.26, 23.46], [-6.64, 0.42, 23.46], [-3.72, 0.42, 21.38], [-5.91, 1.7, 21.37], [-5.91, 4.26, 21.38], [-3.69, 2.98, 21.37], [-6.66, 2.97, 19.29], [-4.44, 1.74, 19.28], [-4.45, 4.26, 19.3], [-6.61, 0.41, 19.29], [-3.79, 0.48, 17.21], [-5.92, 1.7, 17.12], [-5.92, 4.16, 17.2], [-3.6, 3.05, 17.26], [-2.2, 2.98, 27.61], [-8.85, 1.7, 27.62], [-8.85, 4.26, 27.62], [-2.2, 0.42, 27.71], [-8.13, 0.42, 25.53], [-1.48, 1.69, 25.54], [-1.47, 4.27, 25.54], [-8.13, 2.98, 25.54], [-2.21, 2.98, 23.46], [0.0, 1.7, 23.46], [0.0, 4.26, 23.46], [-2.2, 0.42, 23.46], [-8.13, 0.42, 21.39], [-1.47, 1.69, 21.38], [-1.47, 4.27, 21.37], [-8.14, 2.99, 21.37], [-2.16, 2.97, 19.29], [0.01, 1.7, 19.3], [-0.0, 4.3, 19.28], [-2.25, 0.4, 19.29], [-8.05, 0.48, 17.2], [-1.48, 1.61, 17.21], [-1.48, 4.29, 17.12], [-8.24, 3.04, 17.26]], "largest_force_eV_per_A": 0.046}, "run_times": ["structure search with the learned potential PET-MAD and D3 (120 atoms): 188 s on 16 vCPUs (AMD EPYC).", "r²SCAN+rVV10 relaxation of a slab in our DFT code, 3 runs (48 to 120 atoms): 53 to 173 s each on 16 vCPUs (AMD EPYC, Intel Xeon).", "r²SCAN+rVV10 single point of a slab in our DFT code, 3 runs (48 to 120 atoms): 26 to 160 s each on 16 vCPUs (AMD EPYC)."]}